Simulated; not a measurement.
{"formula": "La3Co7Cu2", "space_group": "R-3m", "property": "relaxed structure and formation energy", "method": {"name": "r²SCAN", "program": "dft", "known_error": "On magnetic metals in our tests, it missed measured formation enthalpies by 0.08 eV per atom and volumes by 2% on average. Its competing phases and elements may have used any of our builds. Put on one zero, their energies agreed within 0.13 meV per atom in nine of ten, but about one magnetic run in fifty ended in another state."}, "notes": ["A learned potential took the relaxation's first steps, and DFT finished it. No distortion of lower symmetry was looked for, except any that an order of spins or orbitals brings, so the crystal may be unstable against one.", "The hull is built from a list of measured and predicted phases of these elements, in the same method. Most of those were relaxed by a learned potential and then loosely by DFT, which in a few left the potential's cell as it was.", "In our tests the cohesive energies of 22 transition metals missed by 0.4 eV per atom on average, and a compound carries its elements' errors in proportion.", "The states at the Fermi level are averaged over about 0.1 eV.", "A label such as La1 counts that element's sites, in the structure's order.", "The formation energy is relative to double hcp La, ferromagnetic fcc Co (lower in r²SCAN than its usual form) and fcc Cu.", "Our list of phases has no other structure of this formula, so none was compared.", "r²SCAN puts the magnetic metals Cr, Fe and Co too low in energy beside many of their compounds, so one that has been made can seem unstable, most of all where that element is among its competing phases. In our tests, the formation energies of CoSb, Co₂P, Zr₂Co, HfCo₂, FeGe, FeSi and Cr₃Si lay about 0.1 to 0.2 eV per atom above measured ones, but those of Pt's alloys with Cr or Fe (CrPt₃, FePt, FePt₃ and Fe₃Pt) lay about as far below.", "r²SCAN can give a metal moments that are too large, or that the real one lacks, and can choose the wrong order."], "caution": "Some of these results are doubtful; see the notes after them.", "structure": {"cell": {"a": 4.991, "c": 26.773}, "sites": [["La", "3a", 0, 0, 0], ["La", "6c", 0, 0, 0.1372], ["Co", "3b", 0, 0, 0.5], ["Co", "18h", 0.1651, 0.8349, 0.4116], ["Cu", "6c", 0, 0, 0.3323]], "relaxed_in": "r²SCAN", "before_relaxation": {"source": "a calculated one from the Alexandria database", "space_group": "R-3m", "cell": {"a": 5.047, "c": 25.594}, "sites": [["La", "3a", 0, 0, 0], ["La", "6c", 0, 0, 0.1387], ["Co", "3b", 0, 0, 0.5], ["Co", "18h", 0.1658, 0.8342, 0.4141], ["Cu", "6c", 0, 0, 0.3331]]}}, "values": {"formation_energy_eV_per_atom": 0.011, "energy_above_hull_meV_per_atom": 84, "cohesive_energy_eV_per_atom": 4.38, "band_gap_eV": 0.0, "states_at_fermi_level_per_eV_per_atom": 0.6, "unenhanced_sommerfeld_coefficient_mJ_per_K2_per_mol_of_atoms": 1.42, "density_g_per_cm3": 8.25, "volume_Å3_per_atom": 16.04, "magnetic_order": "antiferromagnetic", "kind_of_order_is_decided_in_this_method": false, "net_moment_μB_per_formula_unit": 0.0, "dimensions_of_bonding": 3, "is_polar": false, "nearest_neighbours_Å": {"Co–Co": 2.47, "Co–Cu": 2.53, "La–Cu": 2.88, "La–Co": 2.95}, "neighbours": {"La1": "6 Cu at 2.88 Å, 12 Co at 3.26 Å and 2 La at 3.67 Å", "La2": "12 Co (6 at 2.95, 3 at 2.99 and 3 at 3.48 Å) and 4 La (3 at 3.29 and 1 at 3.67 Å)", "Co1": "6 Co at 2.76 Å and 6 La at 2.99 Å [distorted icosahedron]", "Co2": "5 Co (2 at 2.47, 2 at 2.52 and 1 at 2.76 Å), 2 Cu at 2.53 and 2.56 Å and 5 La (2 at 2.95, 2 at 3.26 and 1 at 3.48 Å) [icosahedron]", "Cu": "6 Co (3 at 2.53 and 3 at 2.56 Å), 3 La at 2.88 Å and 3 Cu at 2.88 Å"}, "lowest_mixture_of_other_formulas": [{"formula": "LaCo3", "space_group": "R-3m", "share_of_atoms": 0.633, "formation_energy_eV_per_atom": -0.036, "structure_is_from": "Alexandria"}, {"formula": "LaCu2", "space_group": "P6/mmm", "share_of_atoms": 0.25, "formation_energy_eV_per_atom": -0.195, "structure_is_from": "the Materials Project"}, {"formula": "LaCo13", "space_group": "Fm-3c", "share_of_atoms": 0.117, "formation_energy_eV_per_atom": -0.012, "structure_is_from": "the Materials Project"}], "energy_above_that_mixture_meV_per_atom": 84}, "notes_on_the_results": {"notes": ["The magnetic order is undecided, since the lowest states are too close to rank with confidence."]}, "run_times": {"relaxation_and_ground_state": ["The learned potential PET-OMat, first guess at the structure, which DFT may not use (12 atoms): 8 s on 4 vCPUs (Intel Xeon).", "r²SCAN single point, 5 runs (12 atoms): from 13 s (256 k-points, light settings) to 31 s (256 k-points, spin-polarised, light settings) on 4 vCPUs, summing to 1.8 min.", "r²SCAN single point, 22 runs (spin-polarised): from 16 s (12 atoms, 500 k-points) to 1.9 min (12 atoms, 256 k-points, light settings) on 16 vCPUs, summing to 17 min.", "r²SCAN relaxation, 5 runs (spin-polarised): from 21 s (12 atoms, 242 k-points, 6 steps) to 1.8 min (12 atoms, 242 k-points, 13 steps) on 16 vCPUs (AMD EPYC), summing to 3.8 min.", "r²SCAN single point with band energies (24 atoms, 256 k-points, bands at 88 k-points, spin-polarised): 4.1 min on 16 vCPUs (Intel Xeon).", "Together these used 6.7 vCPU-hours."]}}